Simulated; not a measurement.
{"formula": "C7H12N12O4S", "space_group": "P-1", "property": "relaxed structure and formation energy", "method": {"name": "r²SCAN+rVV10", "program": "dft", "known_error": "On molecular and organic crystals with hydrogen in our tests, none with a Hubbard U, it put 14 formation energies 0.1 eV per atom below their measured enthalpies, and made volumes 5% too small, on average. Its competing phases and elements may have used any of our builds. Put on one zero, their energies agreed within 0.13 meV per atom in nine of ten, but about one magnetic run in fifty ended in another state."}, "notes": ["The hull is built from a list of measured and predicted phases of these elements, in the same method. Most of those were relaxed by a learned potential and then loosely by DFT, which in a few left the potential's cell as it was.", "The formation energy leaves out zero-point energy, which matters with so much hydrogen, and in our tests those of compounds rich in N–H bonds lay 0.06 to 0.19 eV per atom below their measured enthalpies.", "The cohesive energy is relative to free atoms, and not to free molecules.", "An organic compound can lie far above the hull and still keep, since its bonds change only over high barriers.", "The groups are judged by their atoms' distances, and leave out bonds to metals.", "A label such as C1 counts that element's sites, in the structure's order.", "The formation energy is relative to graphite, H₂ molecules, O₂ molecules, N₂ molecules and orthorhombic S₈.", "Our list of phases has no other structure of this formula, so none was compared.", "In a crystal of molecules, the gap in r²SCAN+rVV10 was typically 35 to 45% narrower than by G₀W₀ in our tests."], "structure": {"cell": {"a": 7.162, "b": 7.681, "c": 13.054, "alpha": 81.56, "beta": 86.93, "gamma": 78.13}, "sites": [["C", "2i", 0.0037, 0.2487, 0.0244], ["C", "2i", 0.0481, 0.7503, 0.0802], ["C", "2i", 0.0754, 0.8046, 0.8805], ["C", "2i", 0.179, 0.3047, 0.1466], ["C", "2i", 0.2053, 0.5321, 0.5502], ["C", "2i", 0.2366, 0.8877, 0.8551], ["C", "2i", 0.3294, 0.8233, 0.4487], ["H", "2i", 0.0117, 0.208, 0.2735], ["H", "2i", 0.0985, 0.4813, 0.6023], ["H", "2i", 0.2193, 0.4701, 0.4793], ["H", "2i", 0.2556, 0.365, 0.9887], ["H", "2i", 0.2519, 0.9151, 0.6889], ["H", "2i", 0.3019, 0.8614, 0.0713], ["H", "2i", 0.2988, 0.968, 0.4241], ["H", "2i", 0.3418, 0.5094, 0.5876], ["H", "2i", 0.3509, 0.4163, 0.835], ["H", "2i", 0.3565, 0.7551, 0.3803], ["H", "2i", 0.4478, 0.7827, 0.5021], ["H", "2i", 0.4926, 0.5112, 0.8804], ["O", "2i", 0.1106, 0.8535, 0.6145], ["O", "2i", 0.2262, 0.2888, 0.3457], ["O", "2i", 0.3901, 0.4446, 0.8992], ["O", "2i", 0.4717, 0.4155, 0.3119], ["N", "2i", 0.036, 0.2308, 0.1939], ["N", "2i", 0.0445, 0.711, 0.2455], ["N", "2i", 0.0491, 0.3106, 0.8371], ["N", "2i", 0.1607, 0.3148, 0.0437], ["N", "2i", 0.1918, 0.7813, 0.2168], ["N", "2i", 0.1968, 0.8066, 0.1135], ["N", "2i", 0.3003, 0.9384, 0.7592], ["N", "2i", 0.3219, 0.3678, 0.1809], ["N", "2i", 0.3379, 0.356, 0.2835], ["N", "2i", 0.3437, 0.9359, 0.922], ["N", "2i", 0.4468, 0.0184, 0.7663], ["N", "2i", 0.4714, 0.016, 0.8642], ["S", "2i", 0.1203, 0.7683, 0.5149]], "relaxed_in": "r²SCAN+rVV10", "before_relaxation": {"source": "a measured one from the Crystallography Open Database", "space_group": "P-1", "cell": {"a": 7.345, "b": 7.753, "c": 13.116, "alpha": 81.17, "beta": 87.25, "gamma": 80.15}, "sites": [["C", "2i", 0.0013, 0.2474, 0.0246], ["C", "2i", 0.048, 0.7527, 0.0811], ["C", "2i", 0.077, 0.8046, 0.8818], ["C", "2i", 0.1729, 0.3058, 0.1462], ["C", "2i", 0.2073, 0.5401, 0.5509], ["C", "2i", 0.239, 0.8873, 0.8565], ["C", "2i", 0.3317, 0.8305, 0.4506], ["H", "2i", 0.0129, 0.2103, 0.26], ["H", "2i", 0.115, 0.4884, 0.5967], ["H", "2i", 0.2254, 0.4828, 0.4888], ["H", "2i", 0.232, 0.3571, 0.9963], ["H", "2i", 0.259, 0.91, 0.698], ["H", "2i", 0.2776, 0.8574, 0.0746], ["H", "2i", 0.3134, 0.9589, 0.4295], ["H", "2i", 0.3246, 0.5219, 0.5868], ["H", "2i", 0.3413, 0.4205, 0.8432], ["H", "2i", 0.3569, 0.7709, 0.3895], ["H", "2i", 0.4365, 0.7948, 0.4971], ["H", "2i", 0.4809, 0.4981, 0.8814], ["O", "2i", 0.1203, 0.8509, 0.6152], ["O", "2i", 0.2163, 0.2905, 0.3446], ["O", "2i", 0.3845, 0.4475, 0.8982], ["O", "2i", 0.4579, 0.4182, 0.3125], ["N", "2i", 0.0325, 0.232, 0.1929], ["N", "2i", 0.0415, 0.7151, 0.246], ["N", "2i", 0.0493, 0.308, 0.8379], ["N", "2i", 0.156, 0.3147, 0.0438], ["N", "2i", 0.1869, 0.7865, 0.2177], ["N", "2i", 0.1928, 0.8109, 0.1141], ["N", "2i", 0.304, 0.9337, 0.7613], ["N", "2i", 0.3148, 0.3704, 0.1802], ["N", "2i", 0.3271, 0.3578, 0.283], ["N", "2i", 0.3423, 0.936, 0.9234], ["N", "2i", 0.4514, 0.0128, 0.7682], ["N", "2i", 0.4733, 0.0132, 0.8656], ["S", "2i", 0.1291, 0.7704, 0.5156]]}}, "values": {"formation_energy_eV_per_atom": -0.121, "energy_above_hull_meV_per_atom": 336, "cohesive_energy_eV_per_atom": 4.4, "band_gap_eV": 2.72, "gap_is_direct": false, "least_direct_gap_eV": 2.77, "density_g_per_cm3": 1.72, "volume_Å3_per_atom": 9.65, "magnetic_order": "none", "covalent_groups_of_non_metals_per_formula_unit": {"C5H4N12O2": 1, "C2H6OS": 1, "H2O": 1}, "dimensions_of_bonding": 0, "is_polar": false, "nearest_neighbours_Å": {"H–O": 0.96, "H–N": 1.03, "C–H": 1.09, "O–N": 1.24, "N–N": 1.3, "C–N": 1.33, "O–S": 1.53}, "neighbours": {"C1 and C3": "1 N at 1.37 to 1.38 Å and 2 C at 1.38 to 1.43 Å", "C2 and C6": "2 N at 1.33 to 1.34 Å and 1 C at 1.43 Å", "C4": "3 N (1 at 1.34 and 2 at 1.35 Å)", "C5 and C7": "3 H at 1.09 Å and 1 S at 1.78 to 1.79 Å", "H1, H4 and H5": "1 N at 1.04 to 1.05 Å, facing 1 O at 1.61 to 1.72 Å (N–H···O 156 to 176°)", "H2, H3, H7, H8, H10 and H11": "1 C at 1.09 Å", "H6": "1 N at 1.03 Å, facing 1 N at 1.97 Å (N–H···N 133°)", "H9": "1 O at 0.96 Å, facing 1 N at 2.46 Å (O–H···N 118°)", "H12": "1 O at 0.98 Å, facing 1 N at 1.86 Å (O–H···N 169°)", "O1": "1 S at 1.53 Å", "O2 and O4": "1 N at 1.24 Å", "O3": "2 H at 0.96 and 0.98 Å (106° apart)", "N1 and N4": "1 H at 1.04 to 1.05 Å and 2 C at 1.35 to 1.38 Å (C–N–C 109 to 110°)", "N2, N5, N11 and N12": "2 N at 1.30 to 1.35 Å (107 to 111° apart)", "N3, N8 and N10": "1 C at 1.33 to 1.34 Å and 1 N at 1.34 to 1.35 Å (C–N–N 106 to 118°)", "N6 and N7": "1 H at 1.03 to 1.05 Å, 1 N at 1.33 Å and 1 C at 1.34 Å (N–N–C 108 to 109°)", "N9": "2 O at 1.24 Å and 1 N at 1.34 Å", "S": "1 O at 1.53 Å and 2 C at 1.78 and 1.79 Å"}, "lowest_mixture_of_other_formulas": [{"formula": "NH4CH2O2N", "space_group": "Ibam", "share_of_atoms": 0.436, "formation_energy_eV_per_atom": -0.731, "structure_is_from": "the Materials Project"}, {"formula": "N2", "space_group": "P4_2/mnm", "share_of_atoms": 0.23, "formation_energy_eV_per_atom": -0.047, "structure_is_from": "the Materials Project"}, {"formula": "C", "share_of_atoms": 0.155}, {"formula": "(NH4)2SO4", "space_group": "Pna2_1", "share_of_atoms": 0.119, "formation_energy_eV_per_atom": -0.92, "structure_is_from": "the Materials Project"}, {"formula": "(NH4)2S5", "space_group": "P2_1/c", "share_of_atoms": 0.059, "formation_energy_eV_per_atom": -0.3, "structure_is_from": "the Materials Project"}], "energy_above_that_mixture_meV_per_atom": 336}, "measured": ["Measured at 170 K: a = 7.345 Å, b = 7.753 Å, c = 13.116 Å, α = 81.17°, β = 87.25° and γ = 80.15° (Qin et al., CrystEngComm, 2022; COD 7245772). The relaxed volume is 4.4% smaller. In the measured cell, the relaxed fractional coordinates put every atom but H within 0.10 Å of its measured place, and every H within 0.21 Å. A measured place of H is often rough, above all where it was found with X-rays, which hardly see H and put it too near the atom that it is bonded to."], "notes_on_the_results": {"notes": ["DFT reaches this structure both by itself and after a learned potential has taken the relaxation's first steps. No distortion of lower symmetry was looked for, except any that an order of spins or orbitals brings, so the crystal may be unstable against one.", "The strongest bonds, judged by their lengths, form separate C₅H₄O₂N₁₂, C₂H₆OS and H₂O groups, and the shortest contact between those is H–O at 1.61 Å. Between atoms other than H it is O–N at 2.61 Å.", "No moments survive from a start with parallel spins.", "The band gap is indirect, from the zone-boundary point k = (0.5, 0, 0) to the zone-boundary point k = (0, 0.5, 0). The least direct gap lies at the zone-boundary point k = (0, 0.5, 0.5). Here k is in the reciprocal axes of the conventional cell."]}, "run_times": {"relaxation_and_ground_state": ["The learned potential PET-MAD, first guess at the structure, which DFT may not use (72 atoms): 70 s on 4 vCPUs (AMD EPYC).", "r²SCAN+rVV10 single point, 2 runs (72 atoms, 18 k-points, spin-polarised): 13 to 23 s each on 16 vCPUs.", "r²SCAN+rVV10 relaxation, 4 runs (72 atoms): from 9 s (18 k-points, 2 steps) to 98 s (18 k-points, 16 steps) on 16 vCPUs, summing to 3.0 min.", "r²SCAN+rVV10 single point with band energies, 3 runs (72 atoms, 18 k-points): from 17 s (bands at 66 k-points) to 84 s (bands at 96 k-points) on 16 vCPUs, summing to 2.0 min.", "Together these used 94 vCPU-minutes."]}}